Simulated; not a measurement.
{"formula": "LaMnInTe3", "space_group": "Cmcm", "property": "orbital make-up of the electronic states", "method": {"name": "r²SCAN+rVV10, with Löwdin's projections of the states", "program": "our DFT code", "known_error": "In our tests on 61 crystals, our DFT code and VASP agreed within 0.05 eV on a centre and 1 point on a share nine times in ten, but another choice of orbitals often changes a share by 10 to 60% of itself, and typically moves a centre by 0.1 eV, or by 0.3 for an early metal's d and 0.7 for a metal's p."}, "notes": ["Our DFT code projects the states on free atoms' orbitals, made orthogonal by Löwdin's method, and our own script averages over energy, so counts and shares are approximate.", "A shell's centre is the mean energy of the middle 80% of its filled states, over all its element's atoms, and its marks are the means around their 10% and 90% points. Its count includes its share of the bonds, so a formally empty shell has one too.", "Energies are from the valence-band top, and states are counted down to −12 eV, or −17 for La 5d, In 5s, In 5p, Te 5s and Te 5p. A shell may have gaps between its marks, so its centre is a mean and needn't be a level. Weight in a distant band can pull a mark far out, and the centre too.", "The shares of the highest filled and the lowest empty state are means over any states that are degenerate with them. Those within 0.3 eV can differ, since a flatter band nearby can outweigh that state.", "The rest of the states lies in shells that aren't named, such as most elements' outer s, or in no orbital, as between the atoms. Most metals' empty p shells aren't projected on, so their neighbours' counts and shares take in part of that weight.", "The d shell of La is wide enough to take in part of the neighbours' states, so its weight in the filled states can be too high.", "The f shell of La is empty in the free atom, so its count is mixed in from other states, and its weight in the filled states depends much on the projection.", "r²SCAN puts the empty f levels of La too low, so their share of the lowest empty states can be too high.", "These states are calculated without spin–orbit coupling, which would split In 5p and Te 5p.", "The remaining notes are on the crystal's structure and ground state.", "Without a U, the gap in r²SCAN+rVV10 of a compound with moments on an open d shell can be several times too narrow.", "r²SCAN+rVV10 can choose the wrong magnetic order, or give one to a crystal that really has none."], "values": {"filled_shells": {"La 5d": {"electrons_per_atom": 1.9, "centre_eV": null, "lower_mark_eV": null, "upper_mark_eV": -0.9}, "La 4f": {"electrons_per_atom": 0.2, "centre_eV": -1.36, "lower_mark_eV": -4.1, "upper_mark_eV": -0.5}, "Mn 3d": {"electrons_per_atom": 5.4, "centre_eV": -3.34, "lower_mark_eV": -4.0, "upper_mark_eV": -1.5}, "In 5s": {"electrons_per_atom": 1.9, "centre_eV": -3.27, "lower_mark_eV": -4.9, "upper_mark_eV": -0.5}, "In 5p": {"electrons_per_atom": 1.1, "centre_eV": null, "lower_mark_eV": null, "upper_mark_eV": -1.3}, "Te 5s": {"electrons_per_atom": 1.7, "centre_eV": -10.65, "lower_mark_eV": -11.1, "upper_mark_eV": -8.8}, "Te 5p": {"electrons_per_atom": 4.6, "centre_eV": -2.17, "lower_mark_eV": -4.1, "upper_mark_eV": -0.8}}, "shares_within_0.3_eV_of_the_valence_band_top_percent": {"Te 5p": 55, "In 5s": 25, "Mn 3d": 7, "La 5d": 4, "La 4f": 4, "Te 5s": 1, "In 5p": 1, "the rest": 3}, "shares_within_0.3_eV_of_the_conduction_band_bottom_percent": {"Mn 3d": 40, "La 5d": 35, "Te 5p": 7, "La 4f": 6, "In 5p": 5, "the rest": 7}, "shares_of_the_highest_filled_state_percent": {"Te 5p": 58, "In 5s": 23, "Mn 3d": 7, "La 4f": 5, "Te 5s": 2, "La 5d": 1, "In 5p": 1, "the rest": 2}, "shares_of_the_lowest_empty_state_percent": {"La 5d": 42, "Mn 3d": 30, "Te 5p": 9, "In 5p": 8, "La 4f": 2, "Te 5s": 1, "In 5s": 1, "the rest": 8}}, "structure": {"cell": {"a": 4.515, "b": 14.882, "c": 12.146}, "sites": [["La", "4a", 0, 0, 0], ["Mn", "4c", 0, 0.4655, 0.25], ["In", "4c", 0, 0.7576, 0.25], ["Te", "4c", 0, 0.0747, 0.25], ["Te", "8f", 0, 0.3577, 0.0709]], "relaxed_in": "r²SCAN+rVV10", "starting_structure": "a calculated one from the Open Quantum Materials Database"}, "ground_state": {"method": "r²SCAN+rVV10", "program": "our DFT code", "energy_above_hull_meV_per_atom": 105, "magnetic_order": "antiferromagnetic"}, "notes_on_the_results": {"notes": ["Part of La 5d lies far down, among the s bands, which pull its lower mark down to −9.0 eV, and can pull its centre too, which comes out at −2.76 eV, so neither is given as a value.", "Part of In 5p lies far down, among the s bands, which pull its lower mark down to −10.7 eV, and can pull its centre too, which comes out at −3.73 eV, so neither is given as a value."]}, "run_times": {"this_property": ["Our DFT code, r²SCAN+rVV10 single point with density of states (24 atoms, 36 k-points, 280-point k-mesh for the density of states, spin-polarised): 7.8 min on 16 vCPUs (AMD EPYC)."]}}